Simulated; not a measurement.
{"formula": "YF3", "space_group": "Pnma", "property": "point defect", "of": {"defect": "interstitial Y"}, "method": {"name": "DD-RSH-CAM supercell at one k-point, with the atoms relaxed from where r²SCAN left them after a search in PBEsol, and corrected for its size, with r²SCAN's changes of energy in a larger supercell of 192 atoms", "program": "VASP 6.6.1, with our DFT code for the band gap and the permittivities, and pydefect 0.10.1 for the correction", "known_error": "This sort of defect wasn't checked systematically, but donors' levels deeper than 0.1 eV were 0.4 eV from measured ones on average, and anion vacancies' 0.2 eV; those tests had no larger supercell and no relaxation in the hybrid."}, "notes": ["Charges from +3 to −3 were calculated, in a supercell of 96 atoms whose images lie 10.3 Å apart. There, at one mean-value k-point, away from Γ, VASP relaxed 38 defect structures with PBEsol, and then, with r²SCAN, the best at each charge that the defect held. A relaxation stops, often at its first step in the second functional, once it is predicted to gain under 4 meV more in the first or 8 meV in the second, and that gain is counted. One that runs out of steps may have up to 50 meV left. The size correction (after Kumagai and Oba) uses a static permittivity of 9.2 to 14.1 by axis.", "Only its likeliest places were calculated, so a lower one may have been missed.", "The remaining notes are on the crystal's structure and ground state.", "The gap of a halide in r²SCAN is typically 25 to 35% too narrow, by our tests."], "caution": "Some of these results are doubtful; see the notes after them.", "values": {"stable_charges": null, "transition_levels": null}, "structure": {"cell": {"a": 6.378, "b": 6.862, "c": 4.375}, "sites": [["Y", "4c", 0.1311, 0.25, 0.0621], ["F", "4c", 0.4775, 0.25, 0.912], ["F", "8d", 0.1653, 0.5632, 0.8798]], "relaxed_in": "r²SCAN", "starting_structure": "a measured one from the Crystallography Open Database"}, "ground_state": {"method": "r²SCAN", "program": "our DFT code", "energy_above_hull_meV_per_atom": 0, "magnetic_order": "none"}, "notes_on_the_results": {"notes": ["VASP then relaxed the perfect cell and seven of the defect's structures in DD-RSH-CAM, on the same lattice. The perfect cell's atoms moved by up to 0.08 Å, which gained 0.20 eV, and the defect's structures were given the same moves beforehand. The valence-band top is the perfect cell's highest level, moved by r²SCAN's step from its k-point to the true top. The gap of 13.55 eV is DD-RSH-CAM's by our DFT code on r²SCAN's structure, less the 0.08 eV by which relaxing narrowed it at the cell's k-point. DD-RSH-CAM's share of exact exchange falls from 100% at short range to 39% at long range, which is the inverse of the crystal's electronic permittivity, and is half way between at 0.3 Å.", "With r²SCAN, VASP also relaxed the states that are stable or nearly so in a larger supercell, of 192 atoms whose images lie 13.7 Å apart, and corrected them likewise. That changed their energies by −0.03 eV at +3, −0.01 eV at +2, −0.04 eV at +1, −0.13 eV at 0, −0.05 eV at −1, −0.06 eV at −2 and −0.05 eV at −3. DD-RSH-CAM wasn't run in that cell, and its energies at those charges are given the same changes.", "Its levels in DD-RSH-CAM aren't settled, since not every run finished soundly.", "Counting from the valence-band top, the study from r²SCAN's energies, in HSE06's gap of 10.3 eV, has (+3/+2) at 6.78 eV; (+2/+1) at 7.61 eV; (+1/0) at 8.25 eV; (0/−1) at 9.15 eV; (−1/−2) at 9.45 eV; (−2/−3) at 9.89 eV. That puts (+3/+2) 3.48 eV, (+2/+1) 2.64 eV, (+1/0) 2.01 eV, (0/−1) 1.10 eV, (−1/−2) 0.80 eV and (−2/−3) 0.37 eV below HSE06's conduction-band bottom.", "These further numbers aren't settled. By DD-RSH-CAM's own states, at +3, +2, +1, 0, −1 and −2, (+3/+2) lies 3.89 eV below the conduction-band bottom, (+2/+1) lies 3.06 eV below the conduction-band bottom, (+1/0) lies 2.98 eV below the conduction-band bottom and (0/−2) lies 1.47 eV below the conduction-band bottom."]}, "run_times": {"this_property": ["Our DFT code, r²SCAN DFPT permittivity and Born charges with their ground state (16 atoms, 48 k-points, further k-points of its own for the field's response): 20 s on 4 vCPUs (Intel Xeon Platinum 8259CL).", "Our DFT code, RPA@r²SCAN dielectric matrix at one q-point with its ground state (16 atoms, 2 k-points, 799 empty bands, 150 eV screening cutoff): 10 s on 16 vCPUs (AMD EPYC).", "Our DFT code, DD-RSH-CAM single point (16 atoms, 45 k-points): 24 s on 16 vCPUs (AMD EPYC).", "Our DFT code, DD-RSH-CAM's screened stand-in single point with band energies (16 atoms, 45 k-points, bands at 8 k-points): 73 s on 16 vCPUs (AMD EPYC).", "Our DFT code, r²SCAN single point (16 atoms, 48 k-points): 14 s on 4 vCPUs (Intel Xeon).", "Our DFT code, HSE06 single point with band energies (16 atoms, 45 k-points, bands at 8 k-points): 62 s on 16 vCPUs (AMD EPYC).", "Our DFT code, r²SCAN single point with band energies (16 atoms, 108 k-points, bands at 4 k-points): 7 s on 4 vCPUs (AMD EPYC).", "Our DFT code, r²SCAN DFPT Γ-point phonons, permittivity and Born charges with their ground state (16 atoms, 48 k-points, further k-points of its own for the field's response): 24 s on 16 vCPUs (AMD EPYC).", "pydefect, finite-size charge corrections, 53 runs: 2 to 3 s each on 4 vCPUs (AMD EPYC), summing to 2.0 min.", "Its runs, timed or not, include those on the perfect crystal, and the semilocal search for the defect's structures."]}}